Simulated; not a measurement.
{"formula": "Sc(NH3)Cl3", "space_group": "P-1", "property": "Bader charges", "method": {"name": "r²SCAN+rVV10, with Bader's analysis of the density", "program": "our DFT code", "known_error": "In our tests on over 100 crystals, our DFT code's and VASP's mean charges of an element differed by 0.01 e in the median, and by about 0.3 e at most, in perchlorates, where our DFT code's match a calculation with all the electrons."}, "notes": ["A Bader charge is not an oxidation state: in a salt it's usually smaller, and in an alloy it also counts how the atoms share the space.", "Our own script averages the atoms' charges, and gives any maximum of the density on a bond between two like atoms of a non-metal or metalloid to those atoms.", "The remaining notes are on the crystal's structure and ground state.", "The gap in r²SCAN+rVV10 is typically 20 to 30% too narrow, by our tests."], "values": {"mean_charges_e": {"Sc": 2.03, "N": -1.24, "H": 0.44, "Cl": -0.7}, "mean_basin_volumes_Å3": {"Sc": 9.5, "N": 16.6, "H": 3.7, "Cl": 31.7}}, "structure": {"cell": {"a": 6.924, "b": 9.06, "c": 9.141, "alpha": 72.44, "beta": 78.03, "gamma": 78.82}, "sites": [["Sc", "2i", 0.0834, 0.1948, 0.4386], ["Sc", "2i", 0.3999, 0.3087, 0.0503], ["N", "2i", 0.2918, 0.2866, 0.5353], ["N", "2i", 0.2982, 0.7983, 0.0425], ["H", "2i", 0.1843, 0.7729, 0.0036], ["H", "2i", 0.2756, 0.4062, 0.4997], ["H", "2i", 0.2674, 0.2569, 0.6541], ["H", "2i", 0.2681, 0.762, 0.1613], ["H", "2i", 0.2842, 0.9177, 0.0134], ["H", "2i", 0.4386, 0.2488, 0.5034], ["Cl", "2i", 0.0889, 0.4212, 0.2019], ["Cl", "2i", 0.1061, 0.955, 0.6633], ["Cl", "2i", 0.2087, 0.6786, 0.434], ["Cl", "2i", 0.2272, 0.1912, 0.9241], ["Cl", "2i", 0.4, 0.08, 0.2863], ["Cl", "2i", 0.4137, 0.5503, 0.8299]], "relaxed_in": "r²SCAN+rVV10", "starting_structure": "a measured one from the Crystallography Open Database"}, "ground_state": {"method": "r²SCAN+rVV10", "program": "our DFT code", "energy_above_hull_meV_per_atom": 0, "magnetic_order": "none"}, "run_times": {"this_property": ["Our DFT code, r²SCAN+rVV10 single point with Bader charges (32 atoms, 80 k-points): 23 s on 16 vCPUs (AMD EPYC)."]}}